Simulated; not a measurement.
{"formula": "C2H6N4S", "space_group": "P-1", "property": "effective masses", "method": {"name": "r²SCAN+rVV10 without spin–orbit coupling or phonons, as the bare bands' conductivity masses, averaged over each edge's carriers at 300 K", "program": "The DFT code and BoltzTraP2 26.3.1"}, "notes": ["A carrier's mass is the harmonic mean over directions.", "The distance to the next band is the least at one k-point, among the states within 0.1 eV of the edge.", "Coordinates of k are in the reciprocal axes of the conventional cell.", "The remaining notes are on the crystal's structure and ground state.", "In a crystal of molecules, the gap in r²SCAN+rVV10 was typically 35 to 45% narrower than by G₀W₀ in our tests."], "caution": "The crystal's structure or ground state is in some doubt; see the notes after the results.", "values": {"electron_mass_mₑ": 4.9, "electron_masses_by_direction_mₑ": {"at 18° from the normal to the ac plane": 3.1, "at 16° from a": 3.9, "at 2° from the normal to the ab plane": 28}, "electron_density_of_states_mass_mₑ": 6.7, "effective_density_of_conduction_states_at_300_K_per_cm3": 4.4e+20, "conduction_bottom_at": "near k = (−0.22, 0.15, 0.08)", "distance_to_the_next_conduction_band_eV": 0.19, "hole_mass_mₑ": 7.9, "hole_masses_by_direction_mₑ": {"at 22° from b": 4.6, "at 12° from [01−1]": 8.4, "at 9° from the normal to the bc plane": 24}, "hole_density_of_states_mass_mₑ": 7.1, "effective_density_of_valence_states_at_300_K_per_cm3": 4.8e+20, "valence_top_at": "zone-boundary point k = (0.5, 0, 0)", "distance_to_the_next_valence_band_eV": 0.0}, "structure": {"cell": {"a": 6.637, "b": 6.971, "c": 12.408, "alpha": 91.53, "beta": 104.4, "gamma": 103.35}, "sites": [["C", "2i", 0.0273, 0.4893, 0.3184], ["C", "2i", 0.0452, 0.011, 0.1838], ["C", "2i", 0.2481, 0.0715, 0.5567], ["C", "2i", 0.2899, 0.6003, 0.0334], ["H", "2i", 0.2114, 0.8974, 0.6825], ["H", "2i", 0.2033, 0.4135, 0.8925], ["H", "2i", 0.2022, 0.2213, 0.6873], ["H", "2i", 0.2435, 0.7798, 0.5637], ["H", "2i", 0.2416, 0.3008, 0.0179], ["H", "2i", 0.2367, 0.3591, 0.5738], ["H", "2i", 0.2431, 0.7454, 0.894], ["H", "2i", 0.2863, 0.9559, 0.4131], ["H", "2i", 0.2793, 0.2041, 0.4151], ["H", "2i", 0.3083, 0.8926, 0.0198], ["H", "2i", 0.3318, 0.4935, 0.1867], ["H", "2i", 0.3725, 0.7497, 0.1868], ["N", "2i", 0.1324, 0.0571, 0.8127], ["N", "2i", 0.1411, 0.5646, 0.7465], ["N", "2i", 0.2371, 0.9038, 0.6055], ["N", "2i", 0.226, 0.2301, 0.6097], ["N", "2i", 0.2328, 0.4233, 0.9768], ["N", "2i", 0.2985, 0.7623, 0.9784], ["N", "2i", 0.2841, 0.0806, 0.4557], ["N", "2i", 0.342, 0.616, 0.1445], ["S", "2i", 0.2633, 0.5655, 0.4078], ["S", "2i", 0.2946, 0.107, 0.1825]], "relaxed_in": "r²SCAN+rVV10", "starting_structure": "a measured one from the Crystallography Open Database"}, "ground_state": {"method": "r²SCAN+rVV10", "program": "dft", "energy_above_hull_meV_per_atom": 41, "magnetic_order": "none"}, "notes_on_the_results": {"notes": ["The remaining notes are on the crystal's structure and ground state.", "Another structure of this formula, a measured one (COD 2016488) in space group C2/c, made of separate C₂H₆N₄S molecules, lies 6 meV per atom below the crystal."], "on_the_method": {"known_error": "We have no test on crystals of molecules or on bands as narrow as its electrons' and holes', whose masses depend strongly on the functional, and whose real carriers often hop as small polarons."}}, "run_times": {"this_property": ["r²SCAN+rVV10 single point with band energies, 6 runs (52 atoms, 24 k-points): from 6 s (bands at 1 k-point) to 41 s (bands at 320 k-points) on 16 vCPUs (AMD EPYC), summing to 2.6 min.", "BoltzTraP2, band interpolation and Boltzmann transport (52 atoms, 11 bands, 521 irreducible k-points): 9 s on 4 vCPUs (AMD EPYC).", "Together these used 42 vCPU-minutes."]}}